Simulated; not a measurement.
{"material": "amorphous Nb₀.₉Ga₀.₁O₂.₄ on GaN", "family": "amorphous insulators on GaN and silicon carbide", "design": {"channel": "GaN", "host": "Nb", "guest": "Ga", "share": 0.1, "nitrogen": 0}, "what": "one cell of amorphous Nb₀.₉Ga₀.₁O₂.₄", "formula": "Ga3Nb27O72", "method": "Quenched from the melt with the learned potential PET-MAD, which also gave the vibrations, and relaxed with its cell in r²SCAN (our DFT code). The gap with vibrations is from one snapshot, so its difference from the gap at rest is noisy. A gap is at Γ. It passes over one filled level for every 20 anions, and up to as many empty ones that are spread over fewer than ten atoms. The number of empty levels that are passed over is 0 in r²SCAN, 0 in HSE06, and in dielectric-dependent PBE0 0 at rest and 1 in the snapshot. So those four gaps may not all end on the same level. With no empty level passed over in each, and the same filled ones, the gaps would be 3.39, 4.42, 5.07 and 4.63 eV. Our DFT code is version 0.2.0, and VASP is version 6.6.1, in our patched build r10. PET-MAD gives forces in two ways, as the gradient of its energy and by a quicker direct prediction, which needn't agree with it. This cell was quenched with the gradient, and the glasses in the method's own check against measurements with the direct forces. The optical permittivity is from r²SCAN in VASP.", "check_against_measurements": {"summary": "Barriers for holes were compared with 18 photoemission values from three groups, mostly of simple oxides on GaN. A change of insulator within one group's values was 0.63 eV off, against 1.03 eV for predicting no change, but among the metal oxides alone it was hardly better than predicting no change. Barriers for electrons failed the same check (1.6 eV off, no better than no change), and oxynitrides, the interface's own dipole and the other properties are unchecked.", "properties": {"barrier for holes": {"bar": "missed, with an error in a change of 0.63 eV, where 0.5 was allowed and predicting no change gives 1.03", "least_change_taken_as_resolved": "0.65 eV"}}, "failed": {"barrier for electrons": "an error in a change of 1.63 eV, against a bar of 0.50 and 1.60 for predicting no change"}}, "known_limit": "Against 12 measured cases on GaN and SiC, ten of this method's conduction edges were within about 0.8 eV, as often high as low. MgO's was about 3 eV too low, and that of an oxide of Al and Ti 1.5 eV too high. So a change in the barrier for electrons between insulators was no better than predicting none.", "caveats": ["By our own rule, a cell is partly crystallised if its cations' strongest Bragg peak is over half a perfect crystal's. Glassy ones have 0.15 to 0.4 of it, and some lie between.", "The hybrid's gaps of these glasses can miss those of real films by about 2 eV either way. Silica's is 9.9 eV against a measured 8.9 (Afanas'ev and Stesmans, 2000), and MgO's barriers on GaN are 2.3 eV for holes and 0.1 for electrons, against a measured 1.2 and 2.8 (Supardan and colleagues, 2019)."], "quench_ps": 13.8, "partly_crystallised": false, "density_g_cm3": 4.067, "optical_permittivity_zz": 4.21, "gap_ev": {"r2scan": 3.393, "hse06": 4.416, "dielectric_dependent_pbe0": 5.066, "dielectric_dependent_pbe0_with_vibrations": 4.905}, "cations": {"Ga": {"anions_around": 4.0, "median_bond_angstrom": 1.83}, "Nb": {"anions_around": 5.407, "median_bond_angstrom": 1.946}}, "largest_force_left_ev_angstrom": 0.029, "structure_from_learned_potential": {"lattice_angstrom": [[11.677, 0.0, 0.0], [0.0, 11.677, 0.0], [0.0, 0.0, 11.677]], "sites_fractional": [["O", 0.1011, 0.6356, 0.9709], ["O", 0.2189, 0.3899, 0.4335], ["O", 0.5834, 0.4889, 0.0643], ["O", 0.8046, 0.1067, 0.3643], ["Nb", 0.5978, 0.9023, 0.5225], ["Nb", 0.8894, 0.3677, 0.6057], ["O", 0.0966, 0.1144, 0.7639], ["Nb", 0.1012, 0.7494, 0.6653], ["O", 0.3027, 0.7048, 0.2951], ["O", 0.7695, 0.8694, 0.5493], ["Nb", 0.4601, 0.1816, 0.0291], ["O", 0.6176, 0.1928, 0.0275], ["O", 0.16, 0.09, 0.5402], ["O", 0.0851, 0.9153, 0.6698], ["O", 0.4335, 0.7553, 0.7521], ["Nb", 0.2752, 0.5336, 0.3781], ["Nb", 0.1171, 0.7914, 0.0023], ["Nb", 0.484, 0.9302, 0.8163], ["O", 0.3465, 0.4767, 0.9575], ["Nb", 0.9198, 0.1501, 0.2625], ["O", 0.7457, 0.4569, 0.6247], ["O", 0.0454, 0.2642, 0.5584], ["O", 0.3492, 0.4845, 0.2467], ["Ga", 0.1102, 0.0097, 0.4121], ["O", 0.1432, 0.7998, 0.8333], ["O", 0.9962, 0.7099, 0.549], ["O", 0.3336, 0.2473, 0.921], ["O", 0.8754, 0.5437, 0.9188], ["O", 0.4245, 0.1017, 0.1591], ["O", 0.7847, 0.6199, 0.4622], ["O", 0.9609, 0.0123, 0.4862], ["O", 0.071, 0.1023, 0.2923], ["O", 0.6458, 0.9931, 0.8041], ["Nb", 0.8298, 0.9226, 0.4138], ["O", 0.9608, 0.4735, 0.499], ["O", 0.6835, 0.6803, 0.9692], ["O", 0.8203, 0.1305, 0.8876], ["O", 0.5141, 0.9372, 0.6533], ["O", 0.5424, 0.5454, 0.6509], ["O", 0.6713, 0.2405, 0.7439], ["O", 0.5361, 0.8459, 0.1738], ["Nb", 0.6853, 0.6242, 0.598], ["Nb", 0.0013, 0.0952, 0.6326], ["Ga", 0.7487, 0.1087, 0.0229], ["O", 0.7914, 0.4362, 0.0968], ["O", 0.9466, 0.4166, 0.7409], ["O", 0.9485, 0.312, 0.2684], ["Nb", 0.91, 0.8167, 0.1768], ["O", 0.2708, 0.8093, 0.0629], ["Nb", 0.643, 0.819, 0.0586], ["Nb", 0.1661, 0.9725, 0.8121], ["O", 0.5601, 0.1651, 0.3441], ["O", 0.0292, 0.4393, 0.0508], ["O", 0.681, 0.9214, 0.3646], ["O", 0.1333, 0.9636, 0.9661], ["O", 0.1571, 0.8683, 0.4237], ["O", 0.3209, 0.5306, 0.741], ["O", 0.9331, 0.5723, 0.2615], ["Nb", 0.3028, 0.3732, 0.8326], ["Nb", 0.9299, 0.4388, 0.1681], ["O", 0.9551, 0.8243, 0.0203], ["O", 0.3186, 0.9628, 0.7825], ["O", 0.315, 0.1659, 0.4051], ["Ga", 0.1536, 0.7585, 0.3221], ["O", 0.1247, 0.6114, 0.381], ["O", 0.7195, 0.9538, 0.0423], ["O", 0.4344, 0.6527, 0.1188], ["O", 0.0779, 0.7731, 0.1843], ["Nb", 0.7561, 0.0929, 0.7509], ["O", 0.3725, 0.5772, 0.49], ["O", 0.7666, 0.7522, 0.1604], ["O", 0.8747, 0.2048, 0.6558], ["O", 0.5701, 0.3033, 0.5489], ["O", 0.4598, 0.3545, 0.766], ["O", 0.5747, 0.7422, 0.5349], ["O", 0.5307, 0.8373, 0.9389], ["Nb", 0.6653, 0.2015, 0.4645], ["O", 0.432, 0.3237, 0.1056], ["O", 0.6769, 0.0757, 0.5644], ["Nb", 0.5981, 0.3729, 0.699], ["O", 0.4603, 0.0571, 0.9143], ["Nb", 0.4179, 0.0742, 0.3269], ["O", 0.2428, 0.7157, 0.6145], ["O", 0.0539, 0.6175, 0.7531], ["O", 0.9099, 0.7853, 0.3539], ["O", 0.8619, 0.1573, 0.1178], ["O", 0.3424, 0.9351, 0.2653], ["Nb", 0.2074, 0.2533, 0.5261], ["Nb", 0.4282, 0.4878, 0.0941], ["Nb", 0.9393, 0.6141, 0.4269], ["Nb", 0.027, 0.5149, 0.8747], ["O", 0.75, 0.6873, 0.7121], ["Nb", 0.3767, 0.7953, 0.1815], ["O", 0.6618, 0.4562, 0.8409], ["O", 0.4776, 0.9706, 0.4366], ["O", 0.8962, 0.962, 0.2321], ["O", 0.787, 0.3022, 0.4686], ["O", 0.1445, 0.401, 0.8509], ["Nb", 0.7156, 0.5258, 0.9677], ["O", 0.2685, 0.2927, 0.6603], ["Nb", 0.3948, 0.637, 0.6596], ["O", 0.8855, 0.0037, 0.7034]]}, "structure_after_r2scan": {"lattice_angstrom": [[11.732, 0.02, -0.015], [0.02, 11.55, -0.197], [-0.015, -0.197, 11.664]], "sites_fractional": [["O", 0.103, 0.6373, 0.9691], ["O", 0.2224, 0.3903, 0.4358], ["O", 0.5869, 0.4867, 0.068], ["O", 0.8063, 0.1062, 0.364], ["Nb", 0.5977, 0.904, 0.5203], ["Nb", 0.8893, 0.3672, 0.6032], ["O", 0.0976, 0.1209, 0.7679], ["Nb", 0.0995, 0.7495, 0.6677], ["O", 0.3037, 0.7064, 0.2956], ["O", 0.7685, 0.8731, 0.5504], ["Nb", 0.4605, 0.1803, 0.0306], ["O", 0.6171, 0.1901, 0.0404], ["O", 0.1639, 0.0897, 0.5417], ["O", 0.0872, 0.9195, 0.6729], ["O", 0.4357, 0.7607, 0.7499], ["Nb", 0.276, 0.5324, 0.3792], ["Nb", 0.1163, 0.7965, 0.0041], ["Nb", 0.4854, 0.9308, 0.8097], ["O", 0.3498, 0.4785, 0.9603], ["Nb", 0.9233, 0.1443, 0.2627], ["O", 0.7441, 0.455, 0.6259], ["O", 0.0458, 0.2643, 0.559], ["O", 0.3505, 0.4856, 0.247], ["Ga", 0.1124, 0.0064, 0.413], ["O", 0.139, 0.8047, 0.8356], ["O", 0.9945, 0.7119, 0.5485], ["O", 0.3323, 0.2475, 0.9205], ["O", 0.8767, 0.5485, 0.9252], ["O", 0.4195, 0.0978, 0.1553], ["O", 0.7849, 0.616, 0.4629], ["O", 0.9631, 0.0124, 0.4866], ["O", 0.0738, 0.0971, 0.2937], ["O", 0.6509, 0.9828, 0.7937], ["Nb", 0.8298, 0.9224, 0.4155], ["O", 0.9606, 0.4716, 0.4972], ["O", 0.6744, 0.6781, 0.967], ["O", 0.8123, 0.1361, 0.8882], ["O", 0.5057, 0.9451, 0.6455], ["O", 0.5426, 0.5457, 0.6528], ["O", 0.6667, 0.236, 0.7395], ["O", 0.5312, 0.8563, 0.1754], ["Nb", 0.6846, 0.6231, 0.5975], ["Nb", 0.004, 0.0968, 0.6349], ["Ga", 0.7483, 0.1071, 0.0247], ["O", 0.7935, 0.4297, 0.0939], ["O", 0.9454, 0.4187, 0.7401], ["O", 0.9519, 0.3082, 0.2658], ["Nb", 0.9078, 0.8081, 0.177], ["O", 0.271, 0.8087, 0.0637], ["Nb", 0.6369, 0.8205, 0.0585], ["Nb", 0.1653, 0.978, 0.8177], ["O", 0.5608, 0.1661, 0.3381], ["O", 0.0299, 0.4372, 0.0484], ["O", 0.6823, 0.9195, 0.3634], ["O", 0.1325, 0.9691, 0.973], ["O", 0.1519, 0.8621, 0.4295], ["O", 0.3232, 0.5327, 0.7433], ["O", 0.9324, 0.5716, 0.2588], ["Nb", 0.3038, 0.3722, 0.8329], ["Nb", 0.9314, 0.4333, 0.1651], ["O", 0.9539, 0.8229, 0.0224], ["O", 0.3161, 0.9635, 0.7889], ["O", 0.3175, 0.1683, 0.4069], ["Ga", 0.1534, 0.7548, 0.3202], ["O", 0.1252, 0.6075, 0.3782], ["O", 0.7198, 0.9512, 0.0407], ["O", 0.441, 0.6561, 0.1222], ["O", 0.0778, 0.7704, 0.1837], ["Nb", 0.7549, 0.0914, 0.7484], ["O", 0.3758, 0.5794, 0.4903], ["O", 0.7626, 0.7494, 0.1579], ["O", 0.8735, 0.2048, 0.6534], ["O", 0.5693, 0.3027, 0.5465], ["O", 0.4602, 0.3566, 0.7673], ["O", 0.5771, 0.7426, 0.5345], ["O", 0.5284, 0.8449, 0.9392], ["Nb", 0.6657, 0.1999, 0.4594], ["O", 0.431, 0.3239, 0.1068], ["O", 0.6767, 0.0768, 0.5612], ["Nb", 0.5974, 0.3724, 0.6982], ["O", 0.4684, 0.066, 0.9023], ["Nb", 0.4173, 0.0745, 0.3241], ["O", 0.24, 0.713, 0.6178], ["O", 0.0517, 0.6194, 0.7525], ["O", 0.9069, 0.7816, 0.3548], ["O", 0.867, 0.1488, 0.1172], ["O", 0.3316, 0.9394, 0.2694], ["Nb", 0.2078, 0.254, 0.5271], ["Nb", 0.4326, 0.4888, 0.0955], ["Nb", 0.9388, 0.6125, 0.4266], ["Nb", 0.0265, 0.5174, 0.8744], ["O", 0.75, 0.6913, 0.7107], ["Nb", 0.3753, 0.7971, 0.1832], ["O", 0.6664, 0.4515, 0.8419], ["O", 0.4803, 0.9695, 0.4289], ["O", 0.8971, 0.9564, 0.2343], ["O", 0.7851, 0.3036, 0.4665], ["O", 0.1462, 0.4045, 0.8498], ["Nb", 0.7173, 0.5246, 0.9701], ["O", 0.268, 0.294, 0.6633], ["Nb", 0.3942, 0.6356, 0.6596], ["O", 0.8892, 0.0058, 0.7044]]}, "run_times": ["r²SCAN and HSE06 on the channel's crystal in our DFT code (4 atoms): 11 s on 16 vCPUs (Intel Xeon).", "melt and quench of the insulator on the channel with PET-MAD, 10 runs (279 atoms): 585 to 1,452 s each on 16 vCPUs (AMD EPYC, Intel Xeon).", "r²SCAN relaxation of the stack in our DFT code, 10 runs (369 atoms): 603 to 1,442 s each on 16 vCPUs (Intel Xeon).", "melt, quench and vibrations of the glass with PET-MAD, on its energy's gradient, 6 runs (102 atoms): 3,285 to 3,329 s each on 4 vCPUs (AMD EPYC).", "r²SCAN relaxation of the glass in our DFT code, 6 runs (102 atoms): 168 to 467 s each on 16 vCPUs (AMD EPYC, Intel Xeon).", "levels of the glass in our DFT code, once with HSE06 and twice with dielectric-dependent PBE0, 6 runs (102 atoms): 267 to 766 s each on 16 vCPUs (AMD EPYC, Intel Xeon)."]}